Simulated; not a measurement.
{"formula": "Yb(OH)2Cl", "space_group": "Pnma", "property": "refractive index and optical absorption", "method": {"name": "r²SCAN+rVV10 by independent particles, moved to HSE06's gap, without excitons, local fields, phonons or spin–orbit coupling", "program": "dft", "known_error": "We have no test on compounds of ytterbium, and in our tests on 54 other crystals with direct gaps over 1.2 eV, it missed the refractive index measured below the gap by 3% on average."}, "notes": ["Spin–orbit coupling, which is left out, splits a partly filled f shell, and may change the gap and this spectrum markedly.", "The onsets share the error of HSE06's gap. We have no test on such magnets, and in our tests on 44 magnetic insulators of 3d metals HSE06 missed the measured gap by 0.7 eV on average.", "The remaining notes are on the crystal's structure and ground state.", "r²SCAN binds trivalent Yb too weakly, by about 0.6 eV for each Yb atom beyond its usual error, and divalent YbCl₂ by 0.4, in our tests against measurement. It also puts Yb's filled 4f levels too high, which narrows the gap of a compound of divalent Yb or closes it.", "Beside the open 4f shell of trivalent Ce, Eu or Yb, the gap in r²SCAN+rVV10 usually opens at the 4f levels, and was 4 to 8 times too narrow in our tests on five oxides.", "r²SCAN+rVV10 can choose the wrong magnetic order, or give one to a crystal that really has none."], "caution": "Some of these results are doubtful; see the notes after them.", "structure": {"cell": {"a": 12.559, "b": 3.53, "c": 6.111}, "sites": [["Yb", "4c", 0.0546, 0.25, 0.2485], ["O", "4c", 0.0453, 0.25, 0.6322], ["O", "4c", 0.4185, 0.25, 0.4986], ["H", "4c", 0.1165, 0.25, 0.6937], ["H", "4c", 0.3453, 0.25, 0.4484], ["Cl", "4c", 0.2869, 0.25, 0.8946]], "relaxed_in": "r²SCAN+rVV10", "starting_structure": "a measured one from the Crystallography Open Database"}, "values": {"refractive_index_at_long_wavelengths": 1.78, "electronic_permittivity": 3.15, "refractive_index_at_589_nm": 1.8, "refractive_index_at_589_nm_by_polarisation": {"along a": 1.81, "along b": 1.82, "along c": 1.78}, "birefringence_at_long_wavelengths": 0.035, "birefringence_at_589_nm": 0.036, "abbe_number": 41, "onset_of_direct_absorption_at_1_per_μm_eV": 4.03, "onset_above_band_gap_eV": 0.02, "onset_of_direct_absorption_at_10_per_μm_eV": 4.24, "direct_absorption_at_589_nm_per_μm": 0, "efficiency_of_an_ideal_solar_cell_0.5_μm_thick_by_direct_absorption_percent": 0.0}, "ground_state": {"method": "r²SCAN+rVV10", "program": "dft", "energy_above_hull_meV_per_atom": 0, "magnetic_order": "antiferromagnetic", "kind_of_order_is_decided_in_this_method": false}, "notes_on_the_results": {"notes": ["The shift to HSE06's gap, of 3.30 eV, is probably set by d or f levels. It would then be false for the other transitions, and this spectrum far from the real one.", "Every transition is moved up by 3.30 eV, which makes the least direct gap 4.03 eV, as in HSE06. That is also its band gap, to within 0.02 eV.", "The transition across r²SCAN+rVV10's least direct gap, at Γ, is weak: its Kane energy 2|p|²/m is 0.01 eV, as a mean over polarisations (0.02 along a, 0.00 along b and 0.02 along c). That is summed over the 2 transitions within about 0.03 eV of the lowest. No transition at that point up to 3.0 eV higher has a mean Kane energy of 1 eV.", "The polarisations' onsets lie close together: their spread, from where one reaches 1 per μm to where all do, is 0.03 eV.", "Up to 11 eV, the mean ε₂, smoothed by 0.1 eV, has a peak of 1.3 at 4.4 eV.", "The shift exceeds the gap that it corrects, so the strength of the absorption near the edge is uncertain. Where that absorption is strong, the index is uncertain too, even at long wavelengths. In a magnet one shift for all transitions is crude, and those within an ion's own shell, which colour many such crystals, are missing. Local fields would lower the index and the absorption most for light polarised perpendicular to its layers. In our tests on four layered semiconductors, that index less the one within the layers was 0.2 to 0.6 too high, so a large birefringence may be half the real one, and a small one many times too small or of the wrong sign. r²SCAN+rVV10 misplaces the f levels of Yb, so the transitions from or to them are unreliable.", "The remaining notes are on the crystal's structure and ground state.", "The magnetic order is undecided, since the lowest states are too close to rank with confidence.", "The gap depends on the order: in r²SCAN+rVV10 and on the same k-points, another state, with a net moment of 0.5 μB per formula unit, has a gap that is 0.07 eV narrower."]}, "run_times": {"this_property": ["HSE06 single point with band energies (24 atoms, 24 k-points, bands at 5 k-points, spin-polarised): 8.9 min on 16 vCPUs (AMD EPYC).", "r²SCAN+rVV10 single point with independent-particle optics, 2 runs (24 atoms, 162 k-points, spin-polarised): 2.3 min (1 k-point for the optics, 50 empty bands) and 9.4 min (83 empty bands, k·p interpolation between the k-points) on 16 vCPUs (AMD EPYC).", "Together these used 5.5 vCPU-hours."]}}